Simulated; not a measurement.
{"material": "amorphous SiO₂/largely crystalline HfO₂ with an oxide layer of Tl, at 10.9×10¹⁴ cations/cm²", "family": "thinner and thicker dipole layers between amorphous silica and largely crystalline hafnia", "design": {"dopant": "Tl", "codopant": null, "share": 50, "cations": 12}, "added_cations_1e14_per_cm2": {"Tl": 10.88}, "method": "Learned potentials made this structure. NEP89 quenched the two films, and PET-MAD relaxed them, and then, with every mass set to 25 u, melted the middle of the stack at 5000 K, held it at 3200 K for 4.5 ps, cooled it to 1400 K in 9 ps and then to 100 K, and relaxed it. r²SCAN at 500 eV (PAW, Γ point, dipole correction) then relaxed it for up to 12 steps, towards 0.12 eV/Å. Atoms tagged 0 stayed where the potentials put them, and those tagged 2 moved as one body. The undoped stacks' and crystalline oxides' values were calculated beforehand in the DFT code, with the same PAW files. A threshold shift is the vacuum step of a blank, which is the same stack with a layer of HfO₂, less this stack's. The blank's layer has as many cations as this one. What HSE06 adds to the blank is taken from a blank with eight. No cell was tested for whether bonds still join the silica to the hafnia.", "check_against_measurements": "At this dose the method failed its check. With La, Al and Y, mean shifts from the blank were 0.37 V off, where predicting no shift gives 0.29, though the three came out in the measured order. From the stack with no layer, which wasn't the check's zero, they were 0.20 V off. The measured values were interpolated or scaled from other doses, and the other elements and quantities are unchecked at this one. No measured shift was compared for Tl.", "limits": "There is no silicon channel, gate metal or fixed charge, and the layer was put at the interface by hand. The potentials have no explicit long-range electrostatics. PET-MAD's energies favour large dipoles more than r²SCAN's do, so it probably exaggerates differences between layers. The slab's free faces can set its gap. The melt's height is fixed by an assumed volume for each oxide, which the added thickness mostly repeats.", "note": "This is one small glass. Its step scatters from glass to glass by 0.6 to 1.2 V, depending on the layer, so only the mean of many is a prediction. A state's shares are as the DFT code divides it among the atoms, and another division would give other shares.", "zero_of_the_shifts": "The blank only adds HfO₂ to HfO₂, which should shift nothing, yet its vacuum step lies 0.41 ± 0.05 V from that of the stack with no layer, for an unknown cause. So the zero of these shifts is unsure by about that much, and those from the blank were mostly more negative than the measured ones.", "threshold_shift_of_all_cells_V": {"mean": -1.462, "standard_error": 0.076, "cells": 119, "mean_from_the_stack_with_no_layer": -1.042}, "r2SCAN": {"vacuum_step_hafnia_less_silica_eV": -0.448, "slab_gap_eV": 3.086, "highest_filled_state_shares": {"Si": 0.02, "O": 0.61, "Hf": 0.01, "Tl": 0.36}, "lowest_empty_state_shares": {"Si": 0.01, "O": 0.24, "Hf": 0.02, "Tl": 0.73}, "threshold_shift_V": -1.005, "largest_force_left_eV_per_angstrom": 0.149, "dopants": {"Tl": {"effective_coordination_number": 3.26, "oxygen_bond_angstrom": 2.561, "share_of_its_oxygens_on_Si": 0.69, "share_of_its_oxygens_on_Hf": 0.55}}, "Si_O_Si_bridges": 40, "oxygens_on_one_Si": 16, "O_O_bonds": 0}, "structure_from_the_learned_potentials": {"cell_angstrom": [10.5, 10.5, 30.0], "elements": "Si O O O O Si O Si O O O O O O O O Si O O O O Si Si O Si Si Si Si O O O O O O O O O Si O O O Si Si O O O Si O Si Si Si Si O O Si O O O O O O O Si Si O O Si Si O Si O O O O O O O Hf O O O O O O Hf Hf Hf Hf Hf Hf Hf O O Hf Hf Hf Hf Hf Hf Hf Hf Hf Hf O O O O O Hf O O O Hf O O Hf O O O O O O O O O O O O O Hf O O Hf O O O O O Hf O O O O O Tl O Tl Tl O O Tl Tl Tl Tl O O Tl Tl O Tl Tl Tl", "tags": "000001100110010111111111100010001000000110111110011101001001010011111110221112121112121112222121111112212212211121221112221222122211222211122112111111111111111111", "positions_angstrom": [[9.438, 1.567, 7.156], [3.667, 6.087, 7.316], [10.252, 8.343, 5.536], [7.912, 2.169, 7.309], [0.241, 3.894, 8.438], [0.821, 0.564, 12.561], [6.657, 9.324, 16.633], [0.986, 3.529, 7.064], [6.335, 0.138, 7.071], [7.352, 5.68, 10.973], [2.619, 3.475, 12.014], [3.45, 8.221, 8.839], [4.907, 9.695, 5.179], [8.025, 3.926, 12.875], [9.073, 8.654, 8.035], [0.4, 9.503, 12.661], [0.677, 8.124, 11.784], [3.88, 2.298, 14.047], [2.263, 8.011, 11.551], [2.458, 0.794, 12.34], [1.796, 10.329, 9.367], [6.518, 6.969, 10.601], [7.816, 9.346, 17.769], [0.196, 6.818, 12.574], [10.331, 4.971, 9.538], [6.342, 1.71, 7.426], [2.511, 9.424, 8.249], [1.383, 8.343, 5.739], [7.198, 5.151, 16.47], [2.467, 2.821, 7.186], [5.47, 8.047, 7.119], [5.261, 2.635, 6.61], [6.726, 3.302, 10.643], [9.355, 0.16, 6.376], [1.267, 4.969, 6.39], [10.402, 2.577, 6.3], [9.43, 6.233, 8.776], [3.481, 10.419, 5.591], [10.253, 1.352, 8.55], [0.15, 1.023, 11.12], [5.418, 6.712, 9.41], [2.72, 5.62, 6.069], [2.459, 3.768, 10.41], [9.358, 4.182, 10.564], [5.685, 1.823, 8.938], [5.868, 7.405, 12.039], [7.598, 4.44, 17.882], [7.583, 8.795, 5.791], [6.082, 9.27, 6.256], [5.266, 2.773, 10.191], [3.424, 2.116, 12.539], [9.146, 7.757, 9.358], [2.229, 6.995, 5.306], [1.405, 5.034, 10.217], [9.071, 9.065, 6.447], [2.196, 9.582, 5.02], [6.391, 9.587, 13.352], [1.453, 8.596, 7.345], [3.56, 4.339, 5.403], [7.664, 8.002, 10.054], [3.37, 10.364, 7.231], [10.288, 8.25, 10.374], [4.518, 7.212, 8.128], [3.714, 2.834, 6.09], [5.382, 0.685, 20.949], [4.676, 1.924, 11.467], [6.336, 8.006, 13.562], [7.906, 4.216, 11.317], [1.908, 2.388, 9.772], [0.877, 1.152, 9.688], [4.044, 3.866, 9.873], [3.457, 1.497, 5.16], [0.26, 9.818, 22.953], [3.764, 2.044, 23.161], [7.24, 1.371, 19.52], [8.598, 3.19, 17.736], [5.486, 8.692, 21.3], [7.263, 0.571, 24.542], [1.958, 0.819, 21.271], [7.259, 9.817, 22.955], [5.555, 3.393, 21.283], [5.727, 5.95, 20.921], [2.005, 3.723, 21.304], [5.511, 6.978, 24.973], [7.284, 4.687, 20.817], [3.762, 0.57, 24.54], [9.225, 1.769, 19.132], [7.208, 10.271, 20.89], [6.752, 7.203, 16.243], [2.011, 8.409, 23.437], [9.012, 3.162, 23.457], [9.01, 4.536, 24.926], [2.013, 1.721, 24.977], [9.245, 7.261, 19.667], [5.512, 8.408, 23.437], [0.346, 9.88, 20.785], [1.991, 2.146, 19.815], [5.335, 2.08, 19.317], [5.141, 7.461, 19.637], [3.95, 4.708, 20.886], [3.65, 10.033, 20.837], [7.26, 5.828, 24.552], [3.761, 5.828, 24.551], [3.854, 8.895, 19.17], [9.01, 6.977, 24.972], [5.51, 9.782, 24.904], [9.072, 8.582, 21.274], [2.009, 4.536, 24.926], [5.512, 3.16, 23.458], [0.095, 8.677, 19.173], [5.548, 6.949, 17.771], [0.589, 0.771, 19.062], [0.261, 5.827, 24.55], [3.479, 6.302, 19.852], [3.759, 4.568, 22.972], [0.262, 0.571, 24.54], [9.148, 0.591, 20.854], [5.228, 1.864, 17.352], [7.194, 8.983, 19.278], [0.26, 4.569, 22.971], [5.511, 4.536, 24.926], [7.262, 4.57, 22.971], [2.022, 8.744, 21.336], [0.262, 2.046, 23.162], [9.014, 9.781, 24.905], [2.01, 6.977, 24.971], [8.514, 7.867, 17.464], [3.761, 7.292, 23.156], [0.26, 7.291, 23.154], [9.012, 8.407, 23.438], [3.638, 3.454, 19.334], [8.882, 3.331, 21.15], [2.013, 3.16, 23.457], [9.012, 1.72, 24.979], [7.261, 7.291, 23.154], [7.263, 2.046, 23.163], [0.283, 3.224, 19.388], [8.772, 0.147, 17.743], [0.027, 4.602, 20.863], [5.514, 1.721, 24.98], [2.012, 9.783, 24.906], [8.902, 5.913, 21.248], [7.679, 7.312, 14.226], [3.756, 9.816, 22.952], [7.615, 0.15, 11.61], [8.126, 5.571, 18.957], [1.984, 2.084, 15.548], [4.129, 9.461, 11.243], [3.523, 0.935, 19.231], [6.372, 3.947, 18.887], [6.25, 1.06, 15.185], [4.324, 4.165, 16.916], [0.479, 9.746, 17.008], [2.024, 6.95, 18.072], [0.394, 1.413, 13.83], [5.32, 7.488, 14.758], [3.996, 10.074, 17.048], [9.036, 2.682, 14.921], [0.378, 6.095, 19.631], [5.788, 4.542, 13.863], [9.59, 5.832, 14.302], [2.618, 6.263, 13.184]]}, "structure_after_r2SCAN": {"cell_angstrom": [10.5, 10.5, 30.0], "elements": "Si O O O O Si O Si O O O O O O O O Si O O O O Si Si O Si Si Si Si O O O O O O O O O Si O O O Si Si O O O Si O Si Si Si Si O O Si O O O O O O O Si Si O O Si Si O Si O O O O O O O Hf O O O O O O Hf Hf Hf Hf Hf Hf Hf O O Hf Hf Hf Hf Hf Hf Hf Hf Hf Hf O O O O O Hf O O O Hf O O Hf O O O O O O O O O O O O O Hf O O Hf O O O O O Hf O O O O O Tl O Tl Tl O O Tl Tl Tl Tl O O Tl Tl O Tl Tl Tl", "tags": "000001100110010111111111100010001000000110111110011101001001010011111110221112121112121112222121111112212212211121221112221222122211222211122112111111111111111111", "positions_angstrom": [[9.438, 1.567, 7.156], [3.667, 6.087, 7.316], [10.252, 8.343, 5.536], [7.912, 2.169, 7.309], [0.241, 3.894, 8.438], [0.721, 0.606, 12.579], [5.683, 9.485, 16.351], [0.986, 3.529, 7.064], [6.335, 0.138, 7.071], [7.319, 5.744, 11.146], [2.581, 3.528, 11.999], [3.45, 8.221, 8.839], [4.907, 9.695, 5.179], [7.929, 3.75, 12.816], [9.073, 8.654, 8.035], [0.371, 9.528, 12.683], [0.552, 8.114, 11.85], [3.848, 2.391, 14.023], [2.132, 7.88, 11.661], [2.361, 0.876, 12.4], [1.78, 10.326, 9.357], [6.49, 6.969, 10.56], [6.724, 9.536, 17.585], [-0.082, 6.9, 12.678], [10.289, 4.966, 9.529], [6.342, 1.71, 7.426], [2.511, 9.424, 8.249], [1.383, 8.343, 5.739], [6.163, 5.312, 16.198], [2.467, 2.821, 7.186], [5.47, 8.047, 7.119], [5.261, 2.635, 6.61], [6.617, 3.432, 10.543], [9.355, 0.16, 6.376], [1.267, 4.969, 6.39], [10.402, 2.577, 6.3], [9.43, 6.233, 8.776], [3.481, 10.419, 5.591], [10.253, 1.352, 8.55], [0.103, 1.004, 11.1], [5.435, 6.634, 9.349], [2.72, 5.62, 6.069], [2.403, 3.788, 10.398], [9.269, 4.192, 10.516], [5.659, 1.816, 8.929], [5.709, 7.522, 11.865], [6.487, 4.578, 17.618], [7.583, 8.795, 5.791], [6.082, 9.27, 6.256], [5.19, 2.802, 10.143], [3.367, 2.166, 12.528], [9.129, 7.754, 9.355], [2.229, 6.995, 5.306], [1.337, 5.046, 10.231], [9.071, 9.065, 6.447], [2.196, 9.582, 5.02], [6.022, 9.77, 13.16], [1.453, 8.596, 7.345], [3.56, 4.339, 5.403], [7.634, 7.973, 9.994], [3.37, 10.364, 7.231], [10.247, 8.249, 10.394], [4.518, 7.212, 8.128], [3.714, 2.834, 6.09], [4.2, 0.886, 20.652], [4.611, 1.962, 11.436], [5.952, 8.2, 13.375], [7.836, 4.223, 11.303], [1.874, 2.388, 9.786], [0.858, 1.144, 9.695], [3.966, 3.88, 9.815], [3.457, 1.497, 5.16], [-0.887, 10.005, 22.673], [2.618, 2.231, 22.881], [6.097, 1.625, 19.339], [7.441, 3.304, 17.478], [4.331, 8.889, 21.03], [6.116, 0.759, 24.262], [0.831, 1.008, 21.004], [6.112, 10.005, 22.675], [4.418, 3.602, 21.004], [4.617, 6.15, 20.628], [0.885, 3.911, 21.015], [4.364, 7.166, 24.693], [6.144, 4.861, 20.546], [2.616, 0.757, 24.26], [8.087, 2.005, 18.983], [6.038, 10.494, 20.639], [5.896, 7.375, 16.007], [0.864, 8.596, 23.158], [7.865, 3.349, 23.177], [7.863, 4.723, 24.646], [0.866, 1.909, 24.697], [8.167, 7.424, 19.426], [4.365, 8.596, 23.157], [-0.798, 10.076, 20.524], [0.868, 2.321, 19.536], [4.174, 2.209, 18.974], [4.077, 7.68, 19.359], [2.832, 4.879, 20.598], [2.495, 10.208, 20.545], [6.114, 6.015, 24.272], [2.614, 6.016, 24.271], [2.722, 9.03, 18.897], [7.864, 7.164, 24.692], [4.363, 9.97, 24.624], [7.932, 8.754, 20.985], [0.862, 4.723, 24.646], [4.366, 3.348, 23.178], [-0.983, 8.853, 18.921], [4.529, 7.18, 17.458], [-0.571, 0.971, 18.846], [-0.886, 6.015, 24.27], [2.467, 6.392, 19.378], [2.613, 4.756, 22.692], [-0.885, 0.759, 24.26], [7.993, 0.764, 20.642], [4.262, 1.713, 17.072], [5.961, 9.207, 19.019], [-0.886, 4.757, 22.691], [4.364, 4.724, 24.646], [6.115, 4.757, 22.691], [0.879, 8.915, 21.052], [-0.885, 2.234, 22.882], [7.867, 9.968, 24.625], [0.863, 7.165, 24.691], [7.471, 8.062, 17.349], [2.615, 7.479, 22.876], [-0.886, 7.478, 22.874], [7.865, 8.594, 23.158], [2.533, 3.603, 19.056], [7.75, 3.491, 20.831], [0.866, 3.348, 23.177], [7.866, 1.908, 24.699], [6.114, 7.478, 22.874], [6.117, 2.233, 22.883], [-0.832, 3.438, 19.102], [7.642, 0.348, 17.604], [-1.09, 4.78, 20.59], [4.368, 1.908, 24.7], [0.866, 9.97, 24.626], [7.773, 6.071, 20.984], [7.172, 7.542, 14.256], [2.61, 10.004, 22.672], [7.538, 0.507, 11.874], [7.037, 5.697, 18.69], [2.013, 2.359, 15.607], [3.924, 9.494, 11.264], [2.351, 1.087, 18.91], [5.184, 4.135, 18.536], [5.991, 1.514, 15.454], [3.148, 5.141, 16.955], [-0.616, 10.116, 16.726], [0.827, 7.349, 17.853], [0.188, 1.45, 13.796], [4.731, 7.666, 14.36], [3.123, 9.996, 16.597], [9.07, 2.91, 14.833], [-0.688, 6.293, 19.414], [5.606, 4.531, 13.682], [9.28, 6.344, 14.584], [2.363, 6.215, 13.331]]}, "run_times": ["melt and quench of 2 cells with the learned potential PET-MAD, 64 runs (162 atoms): 2,665 to 5,609 s each on 4 vCPUs (AMD EPYC, Intel Xeon).", "r²SCAN relaxation, 119 runs (162 atoms): 107 to 829 s each on 16 vCPUs (AMD EPYC, Intel Xeon).", "HSE06 single point, 4 runs (162 atoms): 426 to 900 s each on 16 vCPUs (AMD EPYC, Intel Xeon)."]}